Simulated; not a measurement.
{"series": "Core levels of the products of the adsorption of SF4 on monoclinic HfO₂(-111)", "what_changes": "how the surface is ended", "about": "These values are gathered from the members' own records, and the series may have further members that aren't given here. A pair of members is compared in the methods that have both. The methods disagree on it if two put it in opposite orders, each by more than any stated margin, and it's otherwise too close to tell if one is within that margin. Signs are counted likewise. A percentage is null where the mean size is within the margin. Agreement between methods doesn't show that they're right.", "quantities": [{"quantity": "S 2p3/2 binding energy from the clean face's vacuum level, in eV", "methods_and_checks": ["Plane-wave PAW DFT in VASP 6.6.1, as the difference of total energies with and without a core hole, corrected on a surface for the hole's periodic images. Each functional takes the same structure, which r²SCAN+rVV10 in our DFT code relaxed, mostly from a learned potential's proposal. Each element's binding energies are tied to one measured line, so the functionals' agreement on their size shows little, and it's their changes between members that test them. The runs have a frozen core, and on our test molecules r²SCAN's 2p shifts of Al, Si, P and S were on average 6 to 7% larger than all-electron PySCF's, by up to 0.6 eV, and some metals' were off by as large a share or more. A small shift whose initial- and final-state parts nearly cancel can be off by a larger one. A member with unlike atoms of an element gives the sort that its note names. Unless the quantity names an element, that atom can be of another element from one member to the next, as the one that binds comes first. Outside metals each face has its own zero, its vacuum level, so a change of binding energy between faces includes that of their potentials, and spectra wouldn't show it as it stands. Members can differ in their site and coverage, and their own records have the known errors."], "members": [{"member": "bare monoclinic HfO₂(-111)", "note": "2p3/2 of S in F3S, bonded to 3 F, and to O of the surface; its own record has a doubt; its sort is unchecked against measurements. Its energy was slow to settle, probably as electrons drifted into a level that the hole pulls down, so every functional's value may include some or all of that transfer.", "r²SCAN": 174.6, "HSE06": 175.11, "PBEsol": 174.23}, {"member": "fluorinated monoclinic HfO₂(-111), with 18.3 F per nm²", "note": "2p3/2 of S in F3S (which has no bond to the surface), bonded to 3 F; its own record has a doubt; its sort is unchecked against measurements. Its energy was slow to settle, probably as electrons drifted into a level that the hole pulls down, so every functional's value may include some or all of that transfer.", "HSE06": 178.67, "PBEsol": 177.58}, {"member": "hydroxylated monoclinic HfO₂(-111), with 2.3 terminal OH and 2.3 bridging OH per nm²", "note": "2p3/2 of S in F3S, bonded to 3 F, and to O of the surface; its own record has a doubt; its sort is unchecked against measurements. Its energy was slow to settle, probably as electrons drifted into a level that the hole pulls down, so every functional's value may include some or all of that transfer.", "r²SCAN": 174.27, "HSE06": 174.72, "PBEsol": 173.91}]}, {"quantity": "shift from free SF4's S bonded to 4 F, in eV", "methods_and_checks": ["Plane-wave PAW DFT in VASP 6.6.1, as the difference of total energies with and without a core hole, corrected on a surface for the hole's periodic images. Each functional takes the same structure, which r²SCAN+rVV10 in our DFT code relaxed, mostly from a learned potential's proposal. Each element's binding energies are tied to one measured line, so the functionals' agreement on their size shows little, and it's their changes between members that test them. The runs have a frozen core, and on our test molecules r²SCAN's 2p shifts of Al, Si, P and S were on average 6 to 7% larger than all-electron PySCF's, by up to 0.6 eV, and some metals' were off by as large a share or more. A small shift whose initial- and final-state parts nearly cancel can be off by a larger one. A member with unlike atoms of an element gives the sort that its note names. Unless the quantity names an element, that atom can be of another element from one member to the next, as the one that binds comes first. Outside metals each face has its own zero, its vacuum level, so a change of binding energy between faces includes that of their potentials, and spectra wouldn't show it as it stands. Members can differ in their site and coverage, and their own records have the known errors."], "members": [{"member": "bare monoclinic HfO₂(-111)", "note": "2p3/2 of S in F3S, bonded to 3 F, and to O of the surface; counted from free SF4's S bonded to 4 F; its own record has a doubt; its sort is unchecked against measurements. Its energy was slow to settle, probably as electrons drifted into a level that the hole pulls down, so every functional's value may include some or all of that transfer.", "r²SCAN": -2.81, "HSE06": -2.65, "PBEsol": -2.82}, {"member": "fluorinated monoclinic HfO₂(-111), with 18.3 F per nm²", "note": "2p3/2 of S in F3S (which has no bond to the surface), bonded to 3 F; counted from free SF4's S bonded to 4 F; its own record has a doubt; its sort is unchecked against measurements. Its energy was slow to settle, probably as electrons drifted into a level that the hole pulls down, so every functional's value may include some or all of that transfer.", "HSE06": 0.91, "PBEsol": 0.53}, {"member": "hydroxylated monoclinic HfO₂(-111), with 2.3 terminal OH and 2.3 bridging OH per nm²", "note": "2p3/2 of S in F3S, bonded to 3 F, and to O of the surface; counted from free SF4's S bonded to 4 F; its own record has a doubt; its sort is unchecked against measurements. Its energy was slow to settle, probably as electrons drifted into a level that the hole pulls down, so every functional's value may include some or all of that transfer.", "r²SCAN": -3.13, "HSE06": -3.03, "PBEsol": -3.14}]}, {"quantity": "F 1s binding energy from the clean face's vacuum level, in eV", "methods_and_checks": ["Plane-wave PAW DFT in VASP 6.6.1, as the difference of total energies with and without a core hole, corrected on a surface for the hole's periodic images. Each functional takes the same structure, which r²SCAN+rVV10 in our DFT code relaxed, mostly from a learned potential's proposal. Each element's binding energies are tied to one measured line, so the functionals' agreement on their size shows little, and it's their changes between members that test them. The runs have a frozen core, and on our test molecules r²SCAN's 2p shifts of Al, Si, P and S were on average 6 to 7% larger than all-electron PySCF's, by up to 0.6 eV, and some metals' were off by as large a share or more. A small shift whose initial- and final-state parts nearly cancel can be off by a larger one. A member with unlike atoms of an element gives the sort that its note names. Unless the quantity names an element, that atom can be of another element from one member to the next, as the one that binds comes first. Outside metals each face has its own zero, its vacuum level, so a change of binding energy between faces includes that of their potentials, and spectra wouldn't show it as it stands. Members can differ in their site and coverage, and their own records have the known errors."], "members": [{"member": "bare monoclinic HfO₂(-111)", "note": "1s of F, bonded to Hf of the surface; its sort is unchecked against measurements", "r²SCAN": 689.34, "HSE06": 689.26, "PBEsol": 689.36}, {"member": "fluorinated monoclinic HfO₂(-111), with 18.3 F per nm²", "note": "1s of F, bonded to Hf of the surface; its sort is unchecked against measurements", "r²SCAN": 691.49, "HSE06": 691.46, "PBEsol": 691.43}, {"member": "hydroxylated monoclinic HfO₂(-111), with 2.3 terminal OH and 2.3 bridging OH per nm²", "note": "1s of F, bonded to Hf of the surface; its sort is unchecked against measurements", "r²SCAN": 688.83, "HSE06": 688.74, "PBEsol": 688.87}], "agreement": {"margin": 0.1, "all methods": {"on_each_member's_sign": {"agree": 3, "disagree": 0}, "on_each_pair's_order": {"agree": 3, "disagree": 0}}, "HSE06 against r²SCAN": {"on_each_member's_sign": {"agree": 3, "disagree": 0}, "on_each_pair's_order": {"agree": 3, "disagree": 0}, "mean_difference": -0.0667, "mean_absolute_difference_as_percent_of_the_mean_size": 0.0, "mean_absolute_difference_in_changes_between_members_as_percent_of_their_mean_size": 2.3}, "PBEsol against r²SCAN": {"on_each_member's_sign": {"agree": 3, "disagree": 0}, "on_each_pair's_order": {"agree": 3, "disagree": 0}, "mean_difference": 0.0, "mean_absolute_difference_as_percent_of_the_mean_size": 0.0, "mean_absolute_difference_in_changes_between_members_as_percent_of_their_mean_size": 3.8}}}, {"quantity": "shift from free SF4's F bonded to S, in eV", "methods_and_checks": ["Plane-wave PAW DFT in VASP 6.6.1, as the difference of total energies with and without a core hole, corrected on a surface for the hole's periodic images. Each functional takes the same structure, which r²SCAN+rVV10 in our DFT code relaxed, mostly from a learned potential's proposal. Each element's binding energies are tied to one measured line, so the functionals' agreement on their size shows little, and it's their changes between members that test them. The runs have a frozen core, and on our test molecules r²SCAN's 2p shifts of Al, Si, P and S were on average 6 to 7% larger than all-electron PySCF's, by up to 0.6 eV, and some metals' were off by as large a share or more. A small shift whose initial- and final-state parts nearly cancel can be off by a larger one. A member with unlike atoms of an element gives the sort that its note names. Unless the quantity names an element, that atom can be of another element from one member to the next, as the one that binds comes first. Outside metals each face has its own zero, its vacuum level, so a change of binding energy between faces includes that of their potentials, and spectra wouldn't show it as it stands. Members can differ in their site and coverage, and their own records have the known errors."], "members": [{"member": "bare monoclinic HfO₂(-111)", "note": "1s of F, bonded to Hf of the surface; counted from free SF4's F bonded to S (the mean of 4 such atoms, at 693.94 eV in r²SCAN, which lie from 692.80 to 695.08); its sort is unchecked against measurements", "r²SCAN": -4.6, "HSE06": -4.66, "PBEsol": -4.52}, {"member": "fluorinated monoclinic HfO₂(-111), with 18.3 F per nm²", "note": "1s of F, bonded to Hf of the surface; counted from free SF4's F bonded to S (the mean of 4 such atoms, at 693.94 eV in r²SCAN, which lie from 692.80 to 695.08); its sort is unchecked against measurements", "r²SCAN": -2.45, "HSE06": -2.46, "PBEsol": -2.45}, {"member": "hydroxylated monoclinic HfO₂(-111), with 2.3 terminal OH and 2.3 bridging OH per nm²", "note": "1s of F, bonded to Hf of the surface; counted from free SF4's F bonded to S (the mean of 4 such atoms, at 693.94 eV in r²SCAN, which lie from 692.80 to 695.08); its sort is unchecked against measurements", "r²SCAN": -5.11, "HSE06": -5.18, "PBEsol": -5.02}], "agreement": {"margin": 0.1, "all methods": {"on_each_member's_sign": {"agree": 3, "disagree": 0}, "on_each_pair's_order": {"agree": 3, "disagree": 0}}, "HSE06 against r²SCAN": {"on_each_member's_sign": {"agree": 3, "disagree": 0}, "on_each_pair's_order": {"agree": 3, "disagree": 0}, "mean_difference": -0.0467, "mean_absolute_difference_as_percent_of_the_mean_size": 1.2, "mean_absolute_difference_in_changes_between_members_as_percent_of_their_mean_size": 2.3}, "PBEsol against r²SCAN": {"on_each_member's_sign": {"agree": 3, "disagree": 0}, "on_each_pair's_order": {"agree": 3, "disagree": 0}, "mean_difference": 0.0567, "mean_absolute_difference_as_percent_of_the_mean_size": 1.4, "mean_absolute_difference_in_changes_between_members_as_percent_of_their_mean_size": 3.4}}}, {"quantity": "shift from the substrate's own line, of a surface atom that the species has changed, in eV", "methods_and_checks": ["Plane-wave PAW DFT in VASP 6.6.1, as the difference of total energies with and without a core hole, corrected on a surface for the hole's periodic images. Each functional takes the same structure, which r²SCAN+rVV10 in our DFT code relaxed, mostly from a learned potential's proposal. Each element's binding energies are tied to one measured line, so the functionals' agreement on their size shows little, and it's their changes between members that test them. The runs have a frozen core, and on our test molecules r²SCAN's 2p shifts of Al, Si, P and S were on average 6 to 7% larger than all-electron PySCF's, by up to 0.6 eV, and some metals' were off by as large a share or more. A small shift whose initial- and final-state parts nearly cancel can be off by a larger one. A member with unlike atoms of an element gives the sort that its note names. Unless the quantity names an element, that atom can be of another element from one member to the next, as the one that binds comes first. Outside metals each face has its own zero, its vacuum level, so a change of binding energy between faces includes that of their potentials, and spectra wouldn't show it as it stands. Members can differ in their site and coverage, and their own records have the known errors."], "members": [{"member": "bare monoclinic HfO₂(-111)", "note": "4f7/2 of surface Hf bonded to 6 O, and to F of the species; its sort is unchecked against measurements", "r²SCAN": 0.12, "HSE06": 0.14, "PBEsol": 0.13}, {"member": "fluorinated monoclinic HfO₂(-111), with 18.3 F per nm²", "note": "4f7/2 of surface Hf bonded to 3 O and 4 F, and to F of the species; its sort is unchecked against measurements", "r²SCAN": 1.05, "HSE06": 1.08, "PBEsol": 1.0}, {"member": "hydroxylated monoclinic HfO₂(-111), with 2.3 terminal OH and 2.3 bridging OH per nm²", "note": "4f7/2 of surface Hf bonded to 6 O, and to F of the species; its sort is unchecked against measurements", "r²SCAN": 0.05, "HSE06": 0.06, "PBEsol": 0.05}], "agreement": {"margin": 0.1, "all methods": {"on_each_member's_sign": {"agree": 2, "disagree": 0, "too_close_to_tell": 1}, "on_each_pair's_order": {"agree": 2, "disagree": 0, "too_close_to_tell": 1}}, "HSE06 against r²SCAN": {"on_each_member's_sign": {"agree": 2, "disagree": 0, "too_close_to_tell": 1}, "on_each_pair's_order": {"agree": 2, "disagree": 0, "too_close_to_tell": 1}, "mean_difference": 0.02, "mean_absolute_difference_as_percent_of_the_mean_size": 4.9, "mean_absolute_difference_in_changes_between_members_as_percent_of_their_mean_size": 2.0}, "PBEsol against r²SCAN": {"on_each_member's_sign": {"agree": 2, "disagree": 0, "too_close_to_tell": 1}, "on_each_pair's_order": {"agree": 2, "disagree": 0, "too_close_to_tell": 1}, "mean_difference": -0.0133, "mean_absolute_difference_as_percent_of_the_mean_size": 4.9, "mean_absolute_difference_in_changes_between_members_as_percent_of_their_mean_size": 6.0}}}]}